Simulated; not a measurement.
{"material": "amorphous SiO₂/largely crystalline HfO₂ with an oxide layer of 50% In and 50% Sr", "family": "dipole layers between amorphous silica and largely crystalline hafnia", "design": {"dopant": "Sr", "codopant": "In", "share": 50}, "added_cations_1e14_per_cm2": {"In": 3.63, "Sr": 3.63}, "method": "Learned potentials made this structure. NEP89 quenched the two films, and PET-MAD relaxed them, and then, with every mass set to 25 u, melted the middle of the stack at 5000 K, held it at 3200 K for 4.5 ps, cooled it to 1400 K in 9 ps and then to 100 K, and relaxed it. r²SCAN at 500 eV (PAW, Γ point, dipole correction) then relaxed it for up to 12 steps, towards 0.12 eV/Å. Atoms tagged 0 stayed where the potentials put them, and those tagged 2 moved as one body. The undoped stacks' and crystalline oxides' values were calculated beforehand in the DFT code, with the same PAW files. A threshold shift is the vacuum step of a blank, which is the same stack with a layer of HfO₂, less this stack's.", "check_against_measurements": "This method missed its check: for six elements, differences between mean shifts were 0.32 V off, where 0.25 was allowed and predicting no change gives 0.44. That supports a large change's direction, and not its size. The other quantities are unchecked. No measured shift was compared for In. Measured with Sr alone, in other stacks: the most negative of five caps of unknown dose (Kirsch et al., Applied Physics Letters, 2008), whose shifts were 0.25 to 0.6 V in size (Sivasubramani et al., VLSI Symposium 2007).", "limits": "There is no silicon channel, gate metal or fixed charge, and the layer was put at the interface by hand. The potentials have no explicit long-range electrostatics. PET-MAD's energies favour large dipoles more than r²SCAN's do, so it probably exaggerates differences between layers. The slab's free faces can set its gap. The melt's height is fixed by an assumed volume for each oxide, which the added thickness mostly repeats.", "note": "This is one small glass. Its step scatters from glass to glass by 0.6 to 1.2 V, depending on the layer, so only the mean of many is a prediction. A state's shares are as the DFT code divides it among the atoms, and another division would give other shares.", "zero_of_the_shifts": "The blank only adds HfO₂ to HfO₂, which should shift nothing, yet its vacuum step lies 0.26 ± 0.05 V from that of the stack with no layer, for an unknown cause. So the zero of these shifts is unsure by about that much, and those from the blank were mostly more negative than the measured ones.", "threshold_shift_of_all_cells_V": {"mean": -0.814, "standard_error": 0.07, "cells": 127, "mean_from_the_stack_with_no_layer": -0.549}, "r2SCAN": {"vacuum_step_hafnia_less_silica_eV": -0.345, "slab_gap_eV": 3.836, "highest_filled_state_shares": {"O": 0.95, "Si": 0.01, "Hf": 0.03, "Sr": 0.0, "In": 0.0}, "lowest_empty_state_shares": {"O": 0.58, "Si": 0.06, "Hf": 0.06, "Sr": 0.04, "In": 0.26}, "threshold_shift_V": -1.273, "largest_force_left_eV_per_angstrom": 0.096, "dopants": {"In": {"effective_coordination_number": 5.24, "oxygen_bond_angstrom": 2.142, "share_of_its_oxygens_on_Si": 0.47, "share_of_its_oxygens_on_Hf": 0.58}, "Sr": {"effective_coordination_number": 5.68, "oxygen_bond_angstrom": 2.582, "share_of_its_oxygens_on_Si": 0.86, "share_of_its_oxygens_on_Hf": 0.32}}, "Si_O_Si_bridges": 39, "oxygens_on_one_Si": 18, "O_O_bonds": 0}, "structure_from_the_learned_potentials": {"cell_angstrom": [10.5, 10.5, 29.0], "elements": "O O O O O O Si Si O Si Si O Si Si O O O Si O O O O O Si O Si O O O O O O Si O O Si Si Si O Si O O O O Si O O O Si O O Si Si Si O Si O O O Si O Si O O O Si O O O Si O O O Hf O Hf O O Hf O O O O O Hf Hf O O O O O O Hf O Hf O O O O Hf O O O O O O Hf Hf Hf Hf O O Hf O O O Hf Hf O O O Hf O O O Hf Hf Hf O Hf O O O Hf Hf O O Hf O O O O O Hf O O Sr O O In O In Sr In In O O O O Sr O Sr", "tags": "010010110101110000001111100001100101110110010101000011100010001111111111211221122212122212112112111122211112121122222122212122222121121112112111111111111111111111", "positions_angstrom": [[6.141, 8.973, 7.429], [7.022, 4.186, 16.075], [9.391, 1.949, 9.189], [10.166, 5.298, 6.383], [1.112, 8.049, 10.101], [6.963, 2.756, 8.541], [8.394, 3.211, 9.31], [1.187, 4.131, 12.262], [1.742, 6.793, 5.611], [4.538, 8.734, 10.586], [8.683, 5.002, 6.989], [8.698, 0.436, 11.275], [6.597, 3.536, 14.654], [1.828, 7.919, 15.799], [5.403, 3.307, 6.583], [3.148, 7.397, 7.787], [1.824, 9.548, 8.112], [3.17, 6.574, 6.383], [3.683, 3.306, 8.561], [4.172, 9.455, 9.178], [6.151, 7.22, 13.154], [3.384, 10.419, 20.111], [8.132, 5.398, 12.533], [3.343, 3.526, 10.219], [5.241, 7.38, 10.104], [0.199, 6.823, 6.133], [8.494, 9.266, 6.705], [4.538, 7.1, 5.654], [6.724, 8.22, 5.133], [4.216, 2.484, 11.064], [8.493, 7.922, 18.259], [7.877, 6.436, 6.767], [0.592, 8.653, 8.699], [1.194, 5.734, 12.211], [10.077, 9.801, 9.182], [9.065, 0.399, 9.737], [1.689, 8.827, 11.444], [6.541, 5.76, 12.655], [7.638, 0.006, 8.943], [8.58, 3.856, 12.381], [8.84, 5.309, 17.944], [3.407, 5.007, 6.634], [8.854, 4.558, 8.562], [0.759, 8.208, 12.649], [5.357, 8.448, 6.072], [5.894, 4.792, 13.82], [4.016, 9.436, 6.414], [4.87, 10.192, 14.288], [8.147, 7.855, 5.923], [7.968, 3.675, 6.303], [6.979, 1.038, 6.596], [7.304, 10.127, 7.416], [1.521, 3.409, 15.252], [5.058, 5.801, 10.019], [5.53, 9.728, 11.389], [4.506, 4.257, 7.55], [0.11, 7.644, 7.535], [5.345, 5.358, 8.463], [6.05, 5.275, 11.178], [3.329, 9.028, 7.862], [9.567, 7.525, 5.155], [6.842, 2.643, 6.931], [8.017, 3.348, 10.889], [10.159, 3.548, 12.383], [3.262, 8.369, 11.511], [8.248, 9.162, 15.714], [3.638, 5.134, 10.393], [1.62, 10.404, 11.711], [9.976, 6.408, 14.152], [0.823, 6.765, 13.423], [1.959, 3.74, 13.656], [1.835, 3.452, 10.926], [10.376, 3.478, 23.865], [3.609, 9.191, 18.264], [6.932, 9.753, 16.518], [10.374, 10.168, 22.339], [5.124, 9.05, 22.052], [8.576, 10.439, 18.544], [5.096, 1.394, 19.715], [5.124, 6.328, 21.853], [5.125, 3.798, 22.043], [6.872, 3.478, 23.862], [3.207, 7.61, 19.526], [8.624, 9.053, 22.047], [5.125, 6.525, 19.676], [6.874, 4.916, 22.333], [10.377, 6.284, 23.805], [10.372, 1.034, 23.816], [6.77, 10.479, 20.292], [1.623, 9.048, 22.048], [10.316, 5.178, 20.239], [3.494, 5.141, 20.178], [1.623, 7.576, 23.436], [8.123, 9.692, 14.151], [6.915, 9.187, 18.725], [8.625, 3.803, 22.05], [0.065, 7.598, 19.66], [5.326, 7.946, 18.142], [3.231, 7.978, 16.608], [3.493, 3.884, 18.113], [5.132, 1.077, 21.855], [8.624, 6.33, 21.85], [3.371, 8.724, 23.867], [5.268, 10.482, 18.274], [3.393, 0.357, 16.691], [2.011, 6.85, 14.563], [6.929, 3.852, 18.212], [1.624, 2.329, 23.441], [8.669, 6.476, 19.704], [5.124, 7.577, 23.439], [5.593, 2.295, 14.769], [6.858, 7.658, 20.122], [10.376, 4.914, 22.333], [3.375, 6.281, 23.808], [1.629, 6.325, 21.85], [10.372, 8.725, 23.863], [3.374, 10.162, 22.338], [10.132, 9.117, 18.39], [6.874, 6.284, 23.807], [6.875, 8.726, 23.865], [8.625, 1.083, 21.855], [1.498, 0.465, 16.386], [1.626, 3.796, 22.046], [0.619, 7.49, 16.848], [3.376, 3.475, 23.864], [3.375, 4.914, 22.334], [8.623, 7.58, 23.435], [5.126, 2.33, 23.437], [3.377, 1.033, 23.808], [8.624, 1.471, 19.788], [1.62, 1.076, 21.858], [6.928, 5.152, 19.923], [8.555, 2.69, 18.098], [6.874, 10.168, 22.34], [1.524, 1.126, 19.688], [1.694, 4.88, 18.314], [3.25, 2.425, 19.514], [8.625, 2.33, 23.442], [5.268, 2.625, 17.881], [10.441, 10.335, 20.183], [6.879, 1.036, 23.816], [10.432, 2.418, 19.991], [1.06, 1.865, 17.796], [1.624, 6.27, 19.773], [6.81, 2.508, 19.895], [5.055, 5.246, 18.006], [10.184, 0.076, 13.254], [1.565, 9.846, 18.204], [1.194, 1.788, 14.907], [10.412, 3.704, 18.182], [1.51, 9.377, 15.126], [6.316, 9.248, 13.273], [3.343, 1.22, 13.086], [5.383, 0.704, 16.093], [9.559, 6.165, 16.127], [7.828, 3.05, 13.586], [7.971, 7.545, 15.734], [9.665, 9.74, 16.32], [2.843, 3.521, 16.205], [6.255, 1.383, 10.671], [0.245, 4.162, 15.929], [5.526, 6.744, 15.913]]}, "structure_after_r2SCAN": {"cell_angstrom": [10.5, 10.5, 29.0], "elements": "O O O O O O Si Si O Si Si O Si Si O O O Si O O O O O Si O Si O O O O O O Si O O Si Si Si O Si O O O O Si O O O Si O O Si Si Si O Si O O O Si O Si O O O Si O O O Si O O O Hf O Hf O O Hf O O O O O Hf Hf O O O O O O Hf O Hf O O O O Hf O O O O O O Hf Hf Hf Hf O O Hf O O O Hf Hf O O O Hf O O O Hf Hf Hf O Hf O O O Hf Hf O O Hf O O O O O Hf O O Sr O O In O In Sr In In O O O O Sr O Sr", "tags": "010010110101110000001111100001100101110110010101000011100010001111111111211221122212122212112112111122211112121122222122212122222121121112112111111111111111111111", "positions_angstrom": [[6.141, 8.973, 7.429], [7.002, 3.646, 15.862], [9.391, 1.949, 9.189], [10.166, 5.298, 6.383], [1.093, 7.949, 10.046], [6.963, 2.756, 8.541], [8.38, 3.197, 9.28], [1.224, 3.878, 12.104], [1.742, 6.793, 5.611], [4.503, 8.681, 10.558], [8.683, 5.002, 6.989], [8.741, 0.407, 11.272], [6.613, 3.047, 14.426], [1.85, 7.458, 15.607], [5.403, 3.307, 6.583], [3.148, 7.397, 7.787], [1.824, 9.548, 8.112], [3.17, 6.574, 6.383], [3.683, 3.306, 8.561], [4.172, 9.455, 9.178], [5.865, 6.774, 13.208], [3.402, 9.771, 19.86], [8.072, 5.159, 12.642], [3.404, 3.391, 10.198], [5.186, 7.301, 10.139], [0.199, 6.823, 6.133], [8.494, 9.266, 6.705], [4.538, 7.1, 5.654], [6.724, 8.22, 5.133], [4.283, 2.331, 11.007], [8.517, 7.28, 17.954], [7.877, 6.436, 6.767], [0.592, 8.653, 8.699], [1.286, 5.474, 11.982], [10.077, 9.801, 9.182], [9.072, 0.402, 9.729], [1.623, 8.671, 11.426], [6.461, 5.419, 12.621], [7.638, 0.006, 8.943], [8.625, 3.678, 12.33], [8.826, 4.693, 17.696], [3.407, 5.007, 6.634], [8.854, 4.558, 8.562], [0.729, 7.919, 12.568], [5.357, 8.448, 6.072], [5.826, 4.264, 13.61], [4.016, 9.436, 6.414], [4.606, 9.807, 14.228], [8.147, 7.855, 5.923], [7.968, 3.675, 6.303], [6.979, 1.038, 6.596], [7.304, 10.127, 7.416], [1.546, 2.981, 15.041], [5.057, 5.719, 10.028], [5.505, 9.618, 11.403], [4.506, 4.257, 7.55], [0.11, 7.644, 7.535], [5.345, 5.358, 8.463], [6.148, 5.148, 11.057], [3.329, 9.028, 7.862], [9.567, 7.525, 5.155], [6.842, 2.643, 6.931], [8.015, 3.311, 10.846], [10.187, 3.371, 12.248], [3.222, 8.334, 11.483], [8.142, 8.463, 15.39], [3.686, 4.994, 10.468], [1.445, 10.225, 11.717], [10.097, 5.931, 13.967], [0.885, 6.435, 13.231], [1.979, 3.424, 13.482], [1.87, 3.202, 10.778], [10.402, 2.795, 23.58], [3.639, 8.603, 18.074], [6.828, 9.069, 16.198], [10.4, 9.486, 22.054], [5.15, 8.367, 21.767], [8.598, 9.82, 18.184], [5.129, 0.754, 19.478], [5.15, 5.645, 21.568], [5.151, 3.116, 21.758], [6.898, 2.796, 23.577], [3.226, 6.992, 19.297], [8.65, 8.371, 21.761], [5.152, 5.883, 19.427], [6.9, 4.234, 22.048], [10.403, 5.602, 23.519], [10.398, 0.352, 23.531], [6.853, 9.832, 20.011], [1.649, 8.366, 21.762], [10.343, 4.523, 19.936], [3.512, 4.49, 19.893], [1.649, 6.893, 23.151], [7.982, 9.046, 13.847], [6.951, 8.538, 18.435], [8.651, 3.121, 21.765], [0.078, 6.969, 19.343], [5.328, 7.314, 17.925], [3.248, 7.462, 16.41], [3.495, 3.269, 17.923], [5.158, 0.395, 21.57], [8.65, 5.648, 21.565], [3.397, 8.042, 23.581], [5.327, 9.84, 18.059], [3.472, -0.071, 16.642], [2.107, 6.479, 14.322], [6.963, 3.23, 17.969], [1.65, 1.647, 23.156], [8.689, 5.863, 19.434], [5.15, 6.895, 23.154], [5.722, 1.72, 14.427], [6.904, 7.021, 19.849], [10.402, 4.232, 22.048], [3.401, 5.599, 23.523], [1.655, 5.643, 21.565], [10.398, 8.043, 23.578], [3.4, 9.48, 22.053], [10.156, 8.484, 18.019], [6.899, 5.602, 23.522], [6.9, 8.044, 23.58], [8.651, 0.4, 21.57], [1.659, 0.062, 16.185], [1.652, 3.114, 21.761], [0.646, 6.949, 16.62], [3.401, 2.793, 23.578], [3.401, 4.232, 22.048], [8.649, 6.898, 23.15], [5.152, 1.648, 23.152], [3.403, 0.351, 23.522], [8.637, 0.789, 19.509], [1.646, 0.393, 21.573], [6.949, 4.511, 19.67], [8.59, 2.071, 17.849], [6.9, 9.486, 22.055], [1.52, 0.499, 19.45], [1.732, 4.304, 18.045], [3.309, 1.783, 19.296], [8.651, 1.648, 23.157], [5.312, 1.966, 17.555], [10.435, 9.685, 19.881], [6.905, 0.353, 23.53], [10.432, 1.754, 19.772], [1.152, 1.41, 17.596], [1.648, 5.683, 19.505], [6.821, 1.868, 19.618], [5.067, 4.596, 17.782], [10.035, -0.27, 13.288], [1.567, 9.326, 17.923], [1.262, 1.364, 14.671], [10.415, 3.147, 18.019], [1.524, 8.943, 15.026], [6.033, 8.811, 13.272], [3.283, 0.937, 12.89], [5.406, 0.263, 15.943], [9.555, 5.602, 15.897], [7.906, 2.681, 13.404], [7.887, 6.846, 15.441], [9.553, 9.024, 15.954], [2.896, 3.035, 15.952], [6.407, 1.312, 11.015], [0.248, 3.665, 15.726], [5.411, 6.116, 15.723]]}, "run_times": ["melt and quench of 2 cells with the learned potential PET-MAD, 64 runs (162 atoms): 3,182 to 5,678 s each on 4 vCPUs (AMD EPYC, Intel Xeon).", "r²SCAN relaxation, 128 runs (162 atoms): 132 to 921 s each on 16 vCPUs (AMD EPYC, Intel Xeon).", "HSE06 single point, 4 runs (162 atoms): 503 to 770 s each on 16 vCPUs (AMD EPYC)."]}